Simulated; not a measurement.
{"material": "amorphous LaTaO₄ on GaN", "family": "amorphous insulators on GaN and silicon carbide", "design": {"channel": "GaN", "host": "Ta", "guest": "La", "share": 0.5, "nitrogen": 0}, "what": "one periodic stack of amorphous LaTaO₄ and GaN(0001), with two interfaces", "formula": "Ga120La17Ta17H18N120O77", "method": "Quenched from the melt with the learned potential PET-MAD, and partly relaxed in r²SCAN with the channel's inner planes held. The barriers use this stack's line-up, HSE06 edges for the channel, and dielectric-dependent PBE0 edges for the vibrating glass. The channel is two mirrored halves, whose backs are capped with hydrogen and face each other across a gap.", "check_against_measurements": {"summary": "Barriers for holes were compared with 18 photoemission values from three groups, mostly of simple oxides on GaN. A change of insulator within one group's values was 0.63 eV off, against 1.03 eV for predicting no change, but among the metal oxides alone it was hardly better than predicting no change. Barriers for electrons failed the same check (1.6 eV off, no better than no change), and oxynitrides, the interface's own dipole and the other properties are unchecked.", "properties": {"barrier for holes": {"bar": "missed, with an error in a change of 0.63 eV, where 0.5 was allowed and predicting no change gives 1.03", "least_change_taken_as_resolved": "0.65 eV"}}, "failed": {"barrier for electrons": "an error in a change of 1.63 eV, against a bar of 0.50 and 1.60 for predicting no change"}}, "known_limit": "Against 12 measured cases on GaN and SiC, ten of this method's conduction edges were within about 0.8 eV, as often high as low. MgO's was about 3 eV too low, and that of an oxide of Al and Ti 1.5 eV too high. So a change in the barrier for electrons between insulators was no better than predicting none.", "caveats": ["By our own rule, a cell is partly crystallised if its cations' strongest Bragg peak is over half a perfect crystal's. Glassy ones have 0.15 to 0.4 of it, and some lie between.", "The hybrid's gaps of these glasses can miss those of real films by about 2 eV either way. Silica's is 9.9 eV against a measured 8.9 (Afanas'ev and Stesmans, 2000), and MgO's barriers on GaN are 2.3 eV for holes and 0.1 for electrons, against a measured 1.2 and 2.8 (Supardan and colleagues, 2019)."], "against_photoemission": "This very pair wasn't compared. In the check's La₂O₃ on GaN, the barrier for holes is 0.97 eV below one group's measured value. In the check's Ta₂O₅ on GaN, the insulator's conduction edge over the channel's valence edge is 0.78 eV above one group's measured value, and the barrier for holes is 0.44 eV above one group's measured value. This design may miss by another amount.", "quench_ps": 13.8, "partly_crystallised": false, "strongest_bragg_peak_of_the_cations": 0.316, "barriers_ev": {"electrons": 1.966, "holes": 0.675}, "r2scan_gap_at_one_k_point_ev": 2.237, "largest_force_left_ev_angstrom": 0.122, "structure_from_learned_potential": {"lattice_angstrom": [[9.567, 5.524, 0.0], [-9.567, 5.524, 0.0], [0.0, 0.0, 46.528]], "sites_fractional": [["Ga", 0.0016, 0.5016, 0.6025], ["Ga", 0.1674, 0.8406, 0.6018], ["Ga", 0.9956, 0.0008, 0.6041], ["Ga", 0.1675, 0.334, 0.6023], ["Ga", 0.3351, 0.6668, 0.6032], ["Ga", 0.3334, 0.1691, 0.6026], ["Ga", 0.4992, 0.498, 0.603], ["Ga", 0.6696, 0.8343, 0.6027], ["Ga", 0.4973, 0.9949, 0.6052], ["Ga", 0.6629, 0.3303, 0.6024], ["Ga", 0.8378, 0.6666, 0.6022], ["Ga", 0.8305, 0.1684, 0.6005], ["N", 0.1694, 0.6712, 0.5898], ["N", 0.3364, 0.0028, 0.5898], ["N", 0.1632, 0.1648, 0.5897], ["N", 0.3344, 0.5009, 0.589], ["N", 0.5018, 0.8326, 0.5897], ["N", 0.499, 0.3344, 0.5884], ["N", 0.6682, 0.6654, 0.5903], ["N", 0.8329, 0.0018, 0.5886], ["N", 0.6604, 0.1623, 0.5894], ["N", 0.8325, 0.4969, 0.5893], ["N", 0.9989, 0.8372, 0.5889], ["N", 0.0005, 0.3351, 0.5895], ["Ga", 0.1675, 0.6674, 0.5473], ["Ga", 0.3345, 0.0007, 0.5474], ["Ga", 0.1659, 0.166, 0.5474], ["Ga", 0.3339, 0.5004, 0.5471], ["Ga", 0.5004, 0.8336, 0.5475], ["Ga", 0.4998, 0.3337, 0.5469], ["Ga", 0.6666, 0.6663, 0.5475], ["Ga", 0.8337, 0.9998, 0.5469], ["Ga", 0.6648, 0.1655, 0.5472], ["Ga", 0.833, 0.4993, 0.5471], ["Ga", 0.9998, 0.8344, 0.547], ["Ga", 0.0005, 0.3339, 0.547], ["N", 0.0, 0.5, 0.5334], ["N", 0.1667, 0.8333, 0.5334], ["N", 0.0, 0.0, 0.5334], ["N", 0.1667, 0.3333, 0.5334], ["N", 0.3333, 0.6667, 0.5334], ["N", 0.3333, 0.1667, 0.5334], ["N", 0.5, 0.5, 0.5334], ["N", 0.6667, 0.8333, 0.5334], ["N", 0.5, 0.0, 0.5334], ["N", 0.6667, 0.3333, 0.5334], ["N", 0.8333, 0.6667, 0.5334], ["N", 0.8333, 0.1667, 0.5334], ["Ga", 0.0, 0.5, 0.4914], ["Ga", 0.1667, 0.8333, 0.4914], ["Ga", 0.0, 0.0, 0.4914], ["Ga", 0.1667, 0.3333, 0.4914], ["Ga", 0.3333, 0.6667, 0.4914], ["Ga", 0.3333, 0.1667, 0.4914], ["Ga", 0.5, 0.5, 0.4914], ["Ga", 0.6667, 0.8333, 0.4914], ["Ga", 0.5, 0.0, 0.4914], ["Ga", 0.6667, 0.3333, 0.4914], ["Ga", 0.8333, 0.6667, 0.4914], ["Ga", 0.8333, 0.1667, 0.4914], ["N", 0.1667, 0.6667, 0.4776], ["N", 0.3333, 1.0, 0.4776], ["N", 0.1667, 0.1667, 0.4776], ["N", 0.3333, 0.5, 0.4776], ["N", 0.5, 0.8333, 0.4776], ["N", 0.5, 0.3333, 0.4776], ["N", 0.6667, 0.6667, 0.4776], ["N", 0.8333, 1.0, 0.4776], ["N", 0.6667, 0.1667, 0.4776], ["N", 0.8333, 0.5, 0.4776], ["N", 0.0, 0.8333, 0.4776], ["N", 1.0, 0.3333, 0.4776], ["Ga", 0.1667, 0.6667, 0.4356], ["Ga", 0.3333, 1.0, 0.4356], ["Ga", 0.1667, 0.1667, 0.4356], ["Ga", 0.3333, 0.5, 0.4356], ["Ga", 0.5, 0.8333, 0.4356], ["Ga", 0.5, 0.3333, 0.4356], ["Ga", 0.6667, 0.6667, 0.4356], ["Ga", 0.8333, 1.0, 0.4356], ["Ga", 0.6667, 0.1667, 0.4356], ["Ga", 0.8333, 0.5, 0.4356], ["Ga", 0.0, 0.8333, 0.4356], ["Ga", 1.0, 0.3333, 0.4356], ["N", 0.0, 0.5, 0.4218], ["N", 0.1667, 0.8333, 0.4218], ["N", 0.0, 0.0, 0.4218], ["N", 0.1667, 0.3333, 0.4218], ["N", 0.3333, 0.6667, 0.4218], ["N", 0.3333, 0.1667, 0.4218], ["N", 0.5, 0.5, 0.4218], ["N", 0.6667, 0.8333, 0.4218], ["N", 0.5, 0.0, 0.4218], ["N", 0.6667, 0.3333, 0.4218], ["N", 0.8333, 0.6667, 0.4218], ["N", 0.8333, 0.1667, 0.4218], ["Ga", 0.0, 0.5, 0.3797], ["Ga", 0.1667, 0.8333, 0.3797], ["Ga", 0.0, 0.0, 0.3797], ["Ga", 0.1667, 0.3333, 0.3797], ["Ga", 0.3333, 0.6667, 0.3797], ["Ga", 0.3333, 0.1667, 0.3797], ["Ga", 0.5, 0.5, 0.3797], ["Ga", 0.6667, 0.8333, 0.3797], ["Ga", 0.5, 0.0, 0.3797], ["Ga", 0.6667, 0.3333, 0.3797], ["Ga", 0.8333, 0.6667, 0.3797], ["Ga", 0.8333, 0.1667, 0.3797], ["N", 0.1667, 0.6667, 0.366], ["N", 0.3333, 1.0, 0.366], ["N", 0.1667, 0.1667, 0.366], ["N", 0.3333, 0.5, 0.366], ["N", 0.5, 0.8333, 0.366], ["N", 0.5, 0.3333, 0.366], ["N", 0.6667, 0.6667, 0.366], ["N", 0.8333, 1.0, 0.366], ["N", 0.6667, 0.1667, 0.366], ["N", 0.8333, 0.5, 0.366], ["N", 0.0, 0.8333, 0.366], ["N", 1.0, 0.3333, 0.366], ["H", 0.3333, 1.0, 0.3441], ["H", 0.1667, 0.1667, 0.3441], ["H", 0.3333, 0.5, 0.3441], ["H", 0.5, 0.8333, 0.3441], ["H", 0.6667, 0.6667, 0.3441], ["H", 0.6667, 0.1667, 0.3441], ["H", 0.8333, 0.5, 0.3441], ["H", 0.0, 0.8333, 0.3441], ["H", 1.0, 0.3333, 0.3441], ["Ga", 0.0037, 0.5062, 0.9986], ["Ga", 0.1659, 0.8403, 0.9981], ["Ga", 0.9968, 0.9972, 0.9997], ["Ga", 0.1628, 0.3321, 0.0004], ["Ga", 0.3351, 0.6577, 0.0019], ["Ga", 0.3338, 0.1664, 0.0074], ["Ga", 0.496, 0.4965, 0.9996], ["Ga", 0.6629, 0.832, 0.0004], ["Ga", 0.4964, 0.9938, 0.0017], ["Ga", 0.662, 0.3272, 0.9989], ["Ga", 0.8289, 0.6624, 0.9994], ["Ga", 0.8263, 0.166, 0.0], ["N", 0.1712, 0.673, 0.0129], ["N", 0.3332, 0.9997, 0.0148], ["N", 0.1633, 0.1632, 0.013], ["N", 0.3301, 0.4907, 0.0156], ["N", 0.4982, 0.8292, 0.0146], ["N", 0.5007, 0.3333, 0.0144], ["N", 0.6627, 0.6637, 0.0132], ["N", 0.8321, 0.0011, 0.0132], ["N", 0.6608, 0.1631, 0.0146], ["N", 0.8299, 0.4963, 0.0121], ["N", 0.9958, 0.8303, 0.0131], ["N", 0.996, 0.3333, 0.013], ["Ga", 0.1672, 0.6677, 0.0552], ["Ga", 0.3331, 0.998, 0.0569], ["Ga", 0.1646, 0.1664, 0.0565], ["Ga", 0.3333, 0.4988, 0.0566], ["Ga", 0.5001, 0.8326, 0.0564], ["Ga", 0.5022, 0.3353, 0.0567], ["Ga", 0.6663, 0.6663, 0.0555], ["Ga", 0.833, 0.0004, 0.0556], ["Ga", 0.6663, 0.1667, 0.0561], ["Ga", 0.8332, 0.4996, 0.055], ["Ga", 0.9997, 0.8326, 0.0554], ["Ga", 0.9992, 0.3337, 0.0554], ["N", 0.0, 0.5, 0.0696], ["N", 0.1667, 0.8333, 0.0696], ["N", 0.0, 0.0, 0.0696], ["N", 0.1667, 0.3333, 0.0696], ["N", 0.3333, 0.6667, 0.0696], ["N", 0.3333, 0.1667, 0.0696], ["N", 0.5, 0.5, 0.0696], ["N", 0.6667, 0.8333, 0.0696], ["N", 0.5, 0.0, 0.0696], ["N", 0.6667, 0.3333, 0.0696], ["N", 0.8333, 0.6667, 0.0696], ["N", 0.8333, 0.1667, 0.0696], ["Ga", 0.0, 0.5, 0.1116], ["Ga", 0.1667, 0.8333, 0.1116], ["Ga", 0.0, 0.0, 0.1116], ["Ga", 0.1667, 0.3333, 0.1116], ["Ga", 0.3333, 0.6667, 0.1116], ["Ga", 0.3333, 0.1667, 0.1116], ["Ga", 0.5, 0.5, 0.1116], ["Ga", 0.6667, 0.8333, 0.1116], ["Ga", 0.5, 0.0, 0.1116], ["Ga", 0.6667, 0.3333, 0.1116], ["Ga", 0.8333, 0.6667, 0.1116], ["Ga", 0.8333, 0.1667, 0.1116], ["N", 0.1667, 0.6667, 0.1254], ["N", 0.3333, 1.0, 0.1254], ["N", 0.1667, 0.1667, 0.1254], ["N", 0.3333, 0.5, 0.1254], ["N", 0.5, 0.8333, 0.1254], ["N", 0.5, 0.3333, 0.1254], ["N", 0.6667, 0.6667, 0.1254], ["N", 0.8333, 1.0, 0.1254], ["N", 0.6667, 0.1667, 0.1254], ["N", 0.8333, 0.5, 0.1254], ["N", 0.0, 0.8333, 0.1254], ["N", 1.0, 0.3333, 0.1254], ["Ga", 0.1667, 0.6667, 0.1675], ["Ga", 0.3333, 1.0, 0.1675], ["Ga", 0.1667, 0.1667, 0.1675], ["Ga", 0.3333, 0.5, 0.1675], ["Ga", 0.5, 0.8333, 0.1675], ["Ga", 0.5, 0.3333, 0.1675], ["Ga", 0.6667, 0.6667, 0.1675], ["Ga", 0.8333, 1.0, 0.1675], ["Ga", 0.6667, 0.1667, 0.1675], ["Ga", 0.8333, 0.5, 0.1675], ["Ga", 0.0, 0.8333, 0.1675], ["Ga", 1.0, 0.3333, 0.1675], ["N", 0.0, 0.5, 0.1812], ["N", 0.1667, 0.8333, 0.1812], ["N", 0.0, 0.0, 0.1812], ["N", 0.1667, 0.3333, 0.1812], ["N", 0.3333, 0.6667, 0.1812], ["N", 0.3333, 0.1667, 0.1812], ["N", 0.5, 0.5, 0.1812], ["N", 0.6667, 0.8333, 0.1812], ["N", 0.5, 0.0, 0.1812], ["N", 0.6667, 0.3333, 0.1812], ["N", 0.8333, 0.6667, 0.1812], ["N", 0.8333, 0.1667, 0.1812], ["Ga", 0.0, 0.5, 0.2233], ["Ga", 0.1667, 0.8333, 0.2233], ["Ga", 0.0, 0.0, 0.2233], ["Ga", 0.1667, 0.3333, 0.2233], ["Ga", 0.3333, 0.6667, 0.2233], ["Ga", 0.3333, 0.1667, 0.2233], ["Ga", 0.5, 0.5, 0.2233], ["Ga", 0.6667, 0.8333, 0.2233], ["Ga", 0.5, 0.0, 0.2233], ["Ga", 0.6667, 0.3333, 0.2233], ["Ga", 0.8333, 0.6667, 0.2233], ["Ga", 0.8333, 0.1667, 0.2233], ["N", 0.1667, 0.6667, 0.237], ["N", 0.3333, 1.0, 0.237], ["N", 0.1667, 0.1667, 0.237], ["N", 0.3333, 0.5, 0.237], ["N", 0.5, 0.8333, 0.237], ["N", 0.5, 0.3333, 0.237], ["N", 0.6667, 0.6667, 0.237], ["N", 0.8333, 1.0, 0.237], ["N", 0.6667, 0.1667, 0.237], ["N", 0.8333, 0.5, 0.237], ["N", 0.0, 0.8333, 0.237], ["N", 1.0, 0.3333, 0.237], ["H", 0.3333, 1.0, 0.259], ["H", 0.1667, 0.1667, 0.259], ["H", 0.3333, 0.5, 0.259], ["H", 0.5, 0.8333, 0.259], ["H", 0.6667, 0.6667, 0.259], ["H", 0.6667, 0.1667, 0.259], ["H", 0.8333, 0.5, 0.259], ["H", 0.0, 0.8333, 0.259], ["H", 1.0, 0.3333, 0.259], ["Ta", 0.8078, 0.3566, 0.8683], ["O", 0.3258, 0.243, 0.8434], ["O", 0.2198, 0.7281, 0.6803], ["O", 0.472, 0.6673, 0.6882], ["Ta", 0.8617, 0.9146, 0.8605], ["O", 0.1922, 0.4514, 0.6972], ["O", 0.9007, 0.5312, 0.8515], ["O", 0.1546, 0.4404, 0.7536], ["Ta", 0.6141, 0.1253, 0.9386], ["Ta", 0.4331, 0.8167, 0.6743], ["Ta", 0.8247, 0.8331, 0.9427], ["O", 0.9736, 0.0153, 0.6446], ["O", 0.6521, 0.4707, 0.8081], ["La", 0.9077, 0.6164, 0.8013], ["La", 0.1811, 0.6445, 0.729], ["O", 0.2047, 0.5072, 0.9153], ["O", 0.6378, 0.4411, 0.6923], ["O", 0.8798, 0.0738, 0.8439], ["Ta", 0.0388, 0.6851, 0.6614], ["O", 0.3037, 0.5451, 0.8553], ["O", 0.8106, 0.1596, 0.6406], ["O", 0.7922, 0.1744, 0.961], ["O", 0.7878, 0.8001, 0.7131], ["O", 0.3536, 0.6233, 0.9638], ["La", 0.1627, 0.1088, 0.6791], ["O", 0.729, 0.2076, 0.8425], ["O", 0.4305, 0.7982, 0.8334], ["O", 0.9292, 0.8984, 0.763], ["O", 0.188, 0.3548, 0.6418], ["O", 0.6708, 0.0615, 0.9077], ["O", 0.6787, 0.84, 0.9602], ["O", 0.2203, 0.0424, 0.7725], ["La", 0.1905, 0.9946, 0.8253], ["O", 0.4967, 0.4883, 0.6438], ["O", 0.3982, 0.7828, 0.8913], ["O", 0.3563, 0.3492, 0.6857], ["O", 0.9386, 0.6625, 0.6972], ["O", 0.904, 0.8231, 0.8331], ["O", 0.7598, 0.3455, 0.9091], ["La", 0.6263, 0.8625, 0.7366], ["O", 0.6365, 0.953, 0.7857], ["O", 0.6505, 0.9504, 0.6874], ["La", 0.164, 0.6824, 0.8632], ["La", 0.2541, 0.7373, 0.9386], ["O", 0.7537, 0.6027, 0.7573], ["O", 0.1205, 0.766, 0.904], ["O", 0.4937, 0.9728, 0.9617], ["Ta", 0.0461, 0.2999, 0.725], ["O", 0.5386, 0.5356, 0.8613], ["O", 0.8677, 0.6693, 0.6419], ["O", 0.4319, 0.0385, 0.8083], ["Ta", 0.5084, 0.3918, 0.8383], ["O", 0.4194, 0.4433, 0.8033], ["O", 0.6289, 0.3073, 0.6411], ["La", 0.9716, 0.3492, 0.9314], ["O", 0.6522, 0.817, 0.8644], ["O", 0.9689, 0.3481, 0.8795], ["O", 0.417, 0.8578, 0.7148], ["La", 0.5617, 0.3876, 0.918], ["O", 0.1598, 0.3306, 0.9607], ["La", 0.7477, 0.3815, 0.7342], ["Ta", 0.0817, 0.087, 0.7642], ["O", 0.0606, 0.0331, 0.8725], ["O", 0.3185, 0.3103, 0.9149], ["O", 0.9494, 0.3932, 0.7164], ["O", 0.0847, 0.1497, 0.8008], ["O", 0.6209, 0.29, 0.96], ["O", 0.4669, 0.9437, 0.6446], ["Ta", 0.3206, 0.4593, 0.9372], ["O", 0.1686, 0.2076, 0.7312], ["O", 0.0995, 0.9325, 0.716], ["O", 0.066, 0.381, 0.8186], ["O", 0.9554, 0.1416, 0.6924], ["O", 0.0271, 0.6995, 0.7528], ["Ta", 0.4706, 0.671, 0.8761], ["O", 0.9328, 0.1579, 0.7529], ["O", 0.624, 0.1495, 0.7453], ["O", 0.1921, 0.8883, 0.9602], ["La", 0.5192, 0.0214, 0.8686], ["O", 0.855, 0.4064, 0.7797], ["Ta", 0.3201, 0.4824, 0.6677], ["O", 0.5102, 0.6304, 0.759], ["La", 0.4041, 0.0754, 0.7392], ["O", 0.0315, 0.5343, 0.96], ["O", 0.8449, 0.8451, 0.9031], ["O", 0.4871, 0.598, 0.9116], ["La", 0.2699, 0.5296, 0.7981], ["O", 0.3364, 0.7628, 0.7717], ["La", 0.1966, 0.9997, 0.9092], ["Ta", 0.564, 0.5024, 0.7719], ["O", 0.4236, 0.1489, 0.6924], ["O", 0.5048, 0.3412, 0.7517], ["La", 0.1166, 0.2716, 0.8545], ["O", 0.6995, 0.8489, 0.6424], ["O", 0.4666, 0.1274, 0.9152], ["O", 0.1351, 0.7593, 0.8201], ["O", 0.2906, 0.9626, 0.8665], ["La", 0.6955, 0.6588, 0.6727], ["Ta", 0.817, 0.0314, 0.6635], ["Ta", 0.4568, 0.891, 0.7991], ["O", 0.0157, 0.5296, 0.6422], ["La", 0.8487, 0.2124, 0.7973], ["O", 0.9818, 0.984, 0.9589], ["Ta", 0.4995, 0.3032, 0.6676], ["Ta", 0.9398, 0.784, 0.7316], ["O", 0.5993, 0.3275, 0.8647], ["O", 0.3329, 0.1838, 0.6418], ["O", 0.3528, 0.6557, 0.6432], ["O", 0.8153, 0.6744, 0.9589], ["O", 0.4735, 0.4574, 0.9609], ["O", 0.1441, 0.8531, 0.6415]]}, "structure_after_r2scan": {"lattice_angstrom": [[9.567, 5.524, 0.0], [-9.567, 5.524, 0.0], [0.0, 0.0, 46.528]], "sites_fractional": [["Ga", 0.001, 0.501, 0.6028], ["Ga", 0.1674, 0.8397, 0.6023], ["Ga", 0.9965, 0.0006, 0.604], ["Ga", 0.1681, 0.334, 0.6026], ["Ga", 0.3356, 0.6663, 0.6031], ["Ga", 0.3336, 0.1691, 0.6028], ["Ga", 0.5001, 0.4979, 0.6036], ["Ga", 0.6704, 0.8337, 0.6033], ["Ga", 0.4977, 0.9948, 0.6051], ["Ga", 0.6628, 0.3295, 0.6024], ["Ga", 0.8371, 0.6661, 0.6029], ["Ga", 0.8308, 0.1679, 0.6005], ["N", 0.1694, 0.6706, 0.5898], ["N", 0.3362, 0.0023, 0.5898], ["N", 0.1638, 0.1651, 0.5895], ["N", 0.3352, 0.5004, 0.5889], ["N", 0.5027, 0.8324, 0.5896], ["N", 0.4991, 0.3343, 0.5883], ["N", 0.6685, 0.6653, 0.5902], ["N", 0.8334, 0.0015, 0.5885], ["N", 0.661, 0.1619, 0.5891], ["N", 0.8322, 0.4968, 0.5893], ["N", 0.9989, 0.8364, 0.5889], ["N", 0.001, 0.3351, 0.5895], ["Ga", 0.1676, 0.6675, 0.5476], ["Ga", 0.3345, 0.0007, 0.5477], ["Ga", 0.166, 0.1661, 0.5476], ["Ga", 0.3341, 0.5003, 0.5473], ["Ga", 0.5007, 0.8336, 0.5477], ["Ga", 0.4997, 0.3338, 0.5471], ["Ga", 0.6667, 0.6663, 0.5478], ["Ga", 0.8336, 0.9997, 0.547], ["Ga", 0.6648, 0.1654, 0.5473], ["Ga", 0.8329, 0.4995, 0.5474], ["Ga", 0.9996, 0.8342, 0.5473], ["Ga", 0.0006, 0.334, 0.5472], ["N", 0.0, 0.5, 0.5334], ["N", 0.1667, 0.8333, 0.5334], ["N", 0.0, 0.0, 0.5334], ["N", 0.1667, 0.3333, 0.5334], ["N", 0.3333, 0.6667, 0.5334], ["N", 0.3333, 0.1667, 0.5334], ["N", 0.5, 0.5, 0.5334], ["N", 0.6667, 0.8333, 0.5334], ["N", 0.5, 0.0, 0.5334], ["N", 0.6667, 0.3333, 0.5334], ["N", 0.8333, 0.6667, 0.5334], ["N", 0.8333, 0.1667, 0.5334], ["Ga", 0.0, 0.5, 0.4914], ["Ga", 0.1667, 0.8333, 0.4914], ["Ga", 0.0, 0.0, 0.4914], ["Ga", 0.1667, 0.3333, 0.4914], ["Ga", 0.3333, 0.6667, 0.4914], ["Ga", 0.3333, 0.1667, 0.4914], ["Ga", 0.5, 0.5, 0.4914], ["Ga", 0.6667, 0.8333, 0.4914], ["Ga", 0.5, 0.0, 0.4914], ["Ga", 0.6667, 0.3333, 0.4914], ["Ga", 0.8333, 0.6667, 0.4914], ["Ga", 0.8333, 0.1667, 0.4914], ["N", 0.1667, 0.6667, 0.4776], ["N", 0.3333, 1.0, 0.4776], ["N", 0.1667, 0.1667, 0.4776], ["N", 0.3333, 0.5, 0.4776], ["N", 0.5, 0.8333, 0.4776], ["N", 0.5, 0.3333, 0.4776], ["N", 0.6667, 0.6667, 0.4776], ["N", 0.8333, 1.0, 0.4776], ["N", 0.6667, 0.1667, 0.4776], ["N", 0.8333, 0.5, 0.4776], ["N", 0.0, 0.8333, 0.4776], ["N", 1.0, 0.3333, 0.4776], ["Ga", 0.1667, 0.6667, 0.4356], ["Ga", 0.3333, 1.0, 0.4356], ["Ga", 0.1667, 0.1667, 0.4356], ["Ga", 0.3333, 0.5, 0.4356], ["Ga", 0.5, 0.8333, 0.4356], ["Ga", 0.5, 0.3333, 0.4356], ["Ga", 0.6667, 0.6667, 0.4356], ["Ga", 0.8333, 1.0, 0.4356], ["Ga", 0.6667, 0.1667, 0.4356], ["Ga", 0.8333, 0.5, 0.4356], ["Ga", 0.0, 0.8333, 0.4356], ["Ga", 1.0, 0.3333, 0.4356], ["N", 0.0, 0.5, 0.4218], ["N", 0.1667, 0.8333, 0.4218], ["N", 0.0, 0.0, 0.4218], ["N", 0.1667, 0.3333, 0.4218], ["N", 0.3333, 0.6667, 0.4218], ["N", 0.3333, 0.1667, 0.4218], ["N", 0.5, 0.5, 0.4218], ["N", 0.6667, 0.8333, 0.4218], ["N", 0.5, 0.0, 0.4218], ["N", 0.6667, 0.3333, 0.4218], ["N", 0.8333, 0.6667, 0.4218], ["N", 0.8333, 0.1667, 0.4218], ["Ga", 0.0, 0.5, 0.3797], ["Ga", 0.1667, 0.8333, 0.3797], ["Ga", 0.0, 0.0, 0.3797], ["Ga", 0.1667, 0.3333, 0.3797], ["Ga", 0.3333, 0.6667, 0.3797], ["Ga", 0.3333, 0.1667, 0.3797], ["Ga", 0.5, 0.5, 0.3797], ["Ga", 0.6667, 0.8333, 0.3797], ["Ga", 0.5, 0.0, 0.3797], ["Ga", 0.6667, 0.3333, 0.3797], ["Ga", 0.8333, 0.6667, 0.3797], ["Ga", 0.8333, 0.1667, 0.3797], ["N", 0.1667, 0.6667, 0.366], ["N", 0.3333, 1.0, 0.366], ["N", 0.1667, 0.1667, 0.366], ["N", 0.3333, 0.5, 0.366], ["N", 0.5, 0.8333, 0.366], ["N", 0.5, 0.3333, 0.366], ["N", 0.6667, 0.6667, 0.366], ["N", 0.8333, 1.0, 0.366], ["N", 0.6667, 0.1667, 0.366], ["N", 0.8333, 0.5, 0.366], ["N", 0.0, 0.8333, 0.366], ["N", 1.0, 0.3333, 0.366], ["H", 0.3333, 1.0, 0.3441], ["H", 0.1667, 0.1667, 0.3441], ["H", 0.3333, 0.5, 0.3441], ["H", 0.5, 0.8333, 0.3441], ["H", 0.6667, 0.6667, 0.3441], ["H", 0.6667, 0.1667, 0.3441], ["H", 0.8333, 0.5, 0.3441], ["H", 0.0, 0.8333, 0.3441], ["H", 1.0, 0.3333, 0.3441], ["Ga", 0.0073, 0.5101, 0.9988], ["Ga", 0.1684, 0.8412, 0.9977], ["Ga", 0.9985, 0.9984, 0.9996], ["Ga", 0.1655, 0.3344, 0.9999], ["Ga", 0.3369, 0.6593, 0.0019], ["Ga", 0.3358, 0.1675, 0.0063], ["Ga", 0.4979, 0.4974, 0.9992], ["Ga", 0.6647, 0.8339, 0.9999], ["Ga", 0.4994, 0.9968, 0.0011], ["Ga", 0.6643, 0.3295, 0.9985], ["Ga", 0.8309, 0.6643, 0.9991], ["Ga", 0.8291, 0.1686, 0.9995], ["N", 0.1745, 0.6756, 0.0134], ["N", 0.3357, 0.0015, 0.0147], ["N", 0.1654, 0.1649, 0.0129], ["N", 0.3324, 0.4922, 0.0155], ["N", 0.5005, 0.8317, 0.0144], ["N", 0.5024, 0.3343, 0.0144], ["N", 0.6645, 0.6654, 0.0131], ["N", 0.834, 0.003, 0.0132], ["N", 0.6634, 0.1653, 0.0145], ["N", 0.8323, 0.4986, 0.0122], ["N", 0.9983, 0.8317, 0.0131], ["N", 0.9991, 0.3358, 0.0129], ["Ga", 0.1677, 0.6682, 0.0552], ["Ga", 0.3335, 0.9984, 0.0566], ["Ga", 0.165, 0.1666, 0.0561], ["Ga", 0.3335, 0.4989, 0.0564], ["Ga", 0.5004, 0.8331, 0.0561], ["Ga", 0.5022, 0.3352, 0.0563], ["Ga", 0.6664, 0.6666, 0.0552], ["Ga", 0.8331, 0.0007, 0.0553], ["Ga", 0.6664, 0.1669, 0.0558], ["Ga", 0.8333, 0.4998, 0.0548], ["Ga", 0.9998, 0.8326, 0.0552], ["Ga", 0.9995, 0.334, 0.0551], ["N", 0.0, 0.5, 0.0696], ["N", 0.1667, 0.8333, 0.0696], ["N", 0.0, 0.0, 0.0696], ["N", 0.1667, 0.3333, 0.0696], ["N", 0.3333, 0.6667, 0.0696], ["N", 0.3333, 0.1667, 0.0696], ["N", 0.5, 0.5, 0.0696], ["N", 0.6667, 0.8333, 0.0696], ["N", 0.5, 0.0, 0.0696], ["N", 0.6667, 0.3333, 0.0696], ["N", 0.8333, 0.6667, 0.0696], ["N", 0.8333, 0.1667, 0.0696], ["Ga", 0.0, 0.5, 0.1116], ["Ga", 0.1667, 0.8333, 0.1116], ["Ga", 0.0, 0.0, 0.1116], ["Ga", 0.1667, 0.3333, 0.1116], ["Ga", 0.3333, 0.6667, 0.1116], ["Ga", 0.3333, 0.1667, 0.1116], ["Ga", 0.5, 0.5, 0.1116], ["Ga", 0.6667, 0.8333, 0.1116], ["Ga", 0.5, 0.0, 0.1116], ["Ga", 0.6667, 0.3333, 0.1116], ["Ga", 0.8333, 0.6667, 0.1116], ["Ga", 0.8333, 0.1667, 0.1116], ["N", 0.1667, 0.6667, 0.1254], ["N", 0.3333, 1.0, 0.1254], ["N", 0.1667, 0.1667, 0.1254], ["N", 0.3333, 0.5, 0.1254], ["N", 0.5, 0.8333, 0.1254], ["N", 0.5, 0.3333, 0.1254], ["N", 0.6667, 0.6667, 0.1254], ["N", 0.8333, 1.0, 0.1254], ["N", 0.6667, 0.1667, 0.1254], ["N", 0.8333, 0.5, 0.1254], ["N", 0.0, 0.8333, 0.1254], ["N", 1.0, 0.3333, 0.1254], ["Ga", 0.1667, 0.6667, 0.1675], ["Ga", 0.3333, 1.0, 0.1675], ["Ga", 0.1667, 0.1667, 0.1675], ["Ga", 0.3333, 0.5, 0.1675], ["Ga", 0.5, 0.8333, 0.1675], ["Ga", 0.5, 0.3333, 0.1675], ["Ga", 0.6667, 0.6667, 0.1675], ["Ga", 0.8333, 1.0, 0.1675], ["Ga", 0.6667, 0.1667, 0.1675], ["Ga", 0.8333, 0.5, 0.1675], ["Ga", 0.0, 0.8333, 0.1675], ["Ga", 1.0, 0.3333, 0.1675], ["N", 0.0, 0.5, 0.1812], ["N", 0.1667, 0.8333, 0.1812], ["N", 0.0, 0.0, 0.1812], ["N", 0.1667, 0.3333, 0.1812], ["N", 0.3333, 0.6667, 0.1812], ["N", 0.3333, 0.1667, 0.1812], ["N", 0.5, 0.5, 0.1812], ["N", 0.6667, 0.8333, 0.1812], ["N", 0.5, 0.0, 0.1812], ["N", 0.6667, 0.3333, 0.1812], ["N", 0.8333, 0.6667, 0.1812], ["N", 0.8333, 0.1667, 0.1812], ["Ga", 0.0, 0.5, 0.2233], ["Ga", 0.1667, 0.8333, 0.2233], ["Ga", 0.0, 0.0, 0.2233], ["Ga", 0.1667, 0.3333, 0.2233], ["Ga", 0.3333, 0.6667, 0.2233], ["Ga", 0.3333, 0.1667, 0.2233], ["Ga", 0.5, 0.5, 0.2233], ["Ga", 0.6667, 0.8333, 0.2233], ["Ga", 0.5, 0.0, 0.2233], ["Ga", 0.6667, 0.3333, 0.2233], ["Ga", 0.8333, 0.6667, 0.2233], ["Ga", 0.8333, 0.1667, 0.2233], ["N", 0.1667, 0.6667, 0.237], ["N", 0.3333, 1.0, 0.237], ["N", 0.1667, 0.1667, 0.237], ["N", 0.3333, 0.5, 0.237], ["N", 0.5, 0.8333, 0.237], ["N", 0.5, 0.3333, 0.237], ["N", 0.6667, 0.6667, 0.237], ["N", 0.8333, 1.0, 0.237], ["N", 0.6667, 0.1667, 0.237], ["N", 0.8333, 0.5, 0.237], ["N", 0.0, 0.8333, 0.237], ["N", 1.0, 0.3333, 0.237], ["H", 0.3333, 1.0, 0.259], ["H", 0.1667, 0.1667, 0.259], ["H", 0.3333, 0.5, 0.259], ["H", 0.5, 0.8333, 0.259], ["H", 0.6667, 0.6667, 0.259], ["H", 0.6667, 0.1667, 0.259], ["H", 0.8333, 0.5, 0.259], ["H", 0.0, 0.8333, 0.259], ["H", 1.0, 0.3333, 0.259], ["Ta", 0.8193, 0.3587, 0.8685], ["O", 0.3412, 0.2492, 0.8444], ["O", 0.2192, 0.7234, 0.6796], ["O", 0.4717, 0.6658, 0.6874], ["Ta", 0.8815, 0.9262, 0.8608], ["O", 0.1947, 0.4492, 0.6978], ["O", 0.913, 0.5313, 0.851], ["O", 0.1538, 0.4397, 0.7552], ["Ta", 0.6229, 0.135, 0.938], ["Ta", 0.4369, 0.8171, 0.6739], ["Ta", 0.8276, 0.8353, 0.9426], ["O", 0.9771, 0.0168, 0.6441], ["O", 0.6694, 0.487, 0.8089], ["La", 0.9233, 0.6164, 0.8007], ["La", 0.1918, 0.6469, 0.729], ["O", 0.2165, 0.5178, 0.915], ["O", 0.6414, 0.4358, 0.6924], ["O", 0.9053, 0.0884, 0.8448], ["Ta", 0.0379, 0.6832, 0.6617], ["O", 0.3269, 0.5511, 0.8564], ["O", 0.8121, 0.1587, 0.6402], ["O", 0.8009, 0.1826, 0.9608], ["O", 0.7968, 0.8101, 0.7144], ["O", 0.3607, 0.6282, 0.9642], ["La", 0.1648, 0.1081, 0.6796], ["O", 0.749, 0.2111, 0.8429], ["O", 0.4432, 0.793, 0.8312], ["O", 0.9391, 0.8918, 0.7658], ["O", 0.1896, 0.3561, 0.6417], ["O", 0.6801, 0.0722, 0.9072], ["O", 0.683, 0.8453, 0.9601], ["O", 0.2339, 0.0473, 0.7735], ["La", 0.2015, 0.9986, 0.8257], ["O", 0.5011, 0.4884, 0.644], ["O", 0.4171, 0.7924, 0.8906], ["O", 0.3585, 0.3488, 0.6855], ["O", 0.9416, 0.6708, 0.6973], ["O", 0.9294, 0.8384, 0.8338], ["O", 0.7677, 0.3513, 0.9096], ["La", 0.6476, 0.911, 0.7376], ["O", 0.6635, 0.9733, 0.789], ["O", 0.6517, 0.9523, 0.6862], ["La", 0.1757, 0.6788, 0.8625], ["La", 0.2735, 0.7489, 0.9377], ["O", 0.7657, 0.6008, 0.7559], ["O", 0.1287, 0.7581, 0.9043], ["O", 0.5026, 0.9813, 0.9613], ["Ta", 0.0512, 0.3015, 0.7261], ["O", 0.5557, 0.5343, 0.8647], ["O", 0.865, 0.6684, 0.6423], ["O", 0.4509, 0.0485, 0.8139], ["Ta", 0.5235, 0.3981, 0.8388], ["O", 0.4328, 0.4454, 0.8047], ["O", 0.6255, 0.3016, 0.6406], ["La", 0.9802, 0.365, 0.932], ["O", 0.6719, 0.8209, 0.8637], ["O", 0.9822, 0.3552, 0.8812], ["O", 0.4169, 0.863, 0.7131], ["La", 0.5692, 0.3944, 0.9163], ["O", 0.1663, 0.3371, 0.9603], ["La", 0.7494, 0.3691, 0.7362], ["Ta", 0.0901, 0.0821, 0.7629], ["O", 0.0788, 0.045, 0.8742], ["O", 0.3232, 0.3213, 0.9131], ["O", 0.9511, 0.3904, 0.7165], ["O", 0.0911, 0.1559, 0.7982], ["O", 0.6289, 0.2986, 0.9598], ["O", 0.4662, 0.942, 0.6439], ["Ta", 0.329, 0.4658, 0.9368], ["O", 0.175, 0.2118, 0.731], ["O", 0.1026, 0.9417, 0.7196], ["O", 0.0984, 0.3998, 0.8215], ["O", 0.9577, 0.1428, 0.6921], ["O", 0.0386, 0.6986, 0.7524], ["Ta", 0.4912, 0.6804, 0.8766], ["O", 0.9299, 0.1469, 0.7514], ["O", 0.6193, 0.1185, 0.743], ["O", 0.2009, 0.8934, 0.9603], ["La", 0.5249, 0.0331, 0.868], ["O", 0.8596, 0.3983, 0.7802], ["Ta", 0.3218, 0.4826, 0.6679], ["O", 0.5197, 0.6319, 0.7612], ["La", 0.3978, 0.0641, 0.7379], ["O", 0.0428, 0.5477, 0.9608], ["O", 0.8622, 0.8549, 0.9034], ["O", 0.5026, 0.61, 0.9132], ["La", 0.2976, 0.5473, 0.7985], ["O", 0.369, 0.7953, 0.7697], ["La", 0.1978, 0.9931, 0.9094], ["Ta", 0.5763, 0.5058, 0.7725], ["O", 0.4184, 0.1451, 0.692], ["O", 0.5172, 0.3406, 0.7531], ["La", 0.1454, 0.2898, 0.8587], ["O", 0.7031, 0.8466, 0.6426], ["O", 0.4724, 0.1337, 0.9152], ["O", 0.1496, 0.7602, 0.8196], ["O", 0.2925, 0.9585, 0.8675], ["La", 0.6976, 0.6592, 0.6754], ["Ta", 0.8222, 0.0329, 0.6633], ["Ta", 0.4801, 0.9084, 0.7999], ["O", 0.0111, 0.5266, 0.6421], ["La", 0.887, 0.2184, 0.7999], ["O", 0.9844, 0.9839, 0.9593], ["Ta", 0.5011, 0.3028, 0.6678], ["Ta", 0.9397, 0.7813, 0.7331], ["O", 0.6115, 0.3245, 0.8642], ["O", 0.3314, 0.1841, 0.6416], ["O", 0.355, 0.6543, 0.6426], ["O", 0.8189, 0.6774, 0.9589], ["O", 0.4767, 0.4567, 0.9607], ["O", 0.1424, 0.8508, 0.6417]]}, "definitions": "The barrier for holes is the channel's valence edge less the insulator's, and that for electrons is the insulator's conduction edge less the channel's. By our own rule, the glass's valence edge passes over one filled level for every 20 anions, which in oxides usually puts it 0.2 to 0.7 eV under the highest, and with nitrogen can put it further. Its conduction edge passes over up to as many empty levels that are spread over fewer than ten atoms.", "run_times": ["r²SCAN and HSE06 on the channel's crystal (4 atoms): 11 s on 16 vCPUs (Intel Xeon).", "melt, quench and vibrations of the glass with PET-MAD, 6 runs (96 atoms): 707 to 2,110 s each on 4 vCPUs (AMD EPYC, Intel Xeon).", "r²SCAN relaxation of the glass in the DFT code, 6 runs (96 atoms): 249 to 568 s each on 16 vCPUs (AMD EPYC).", "levels of the glass in the DFT code, once with HSE06 and twice with dielectric-dependent PBE0, 6 runs (96 atoms): 239 to 573 s each on 16 vCPUs (AMD EPYC, Intel Xeon).", "melt and quench of the insulator on the channel with PET-MAD, 10 runs (279 atoms): 656 to 1,798 s each on 16 vCPUs (AMD EPYC, Intel Xeon).", "r²SCAN relaxation of the stack in the DFT code, 10 runs (369 atoms): 472 to 1,297 s each on 16 vCPUs (AMD EPYC, Intel Xeon)."]}